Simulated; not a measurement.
{"material": "amorphous Ge₃₀Sb₂₁Se₂₆S₂₃", "nominal_atomic_percent": {"Ge": 30.0, "S": 23.0, "Sb": 21.0, "Se": 26.0}, "how_its_cells_were_made": "A learned potential (a NEP) cooled 6 melts of about 100 atoms (starting temperature 1200 K) at 0.7 K/ps, under 0.3 GPa, and another, PET-MAD, annealed them. VASP, in r²SCAN+rVV10 without spin, then relaxed each glass's atoms and volume at 0 K. The melts were cooled under a load, which was chosen to bring six trial glasses near their measured densities. So fast a quench leaves more disorder than a real glass has, and the composition may really crystallise or unmix.", "cell": "Number 4 of 6. One cell's values scatter about the glass's.", "atoms_in_the_cell": {"Ge": 31, "S": 24, "Sb": 22, "Se": 27}, "structure": {"method": "A learned potential's quench, last relaxed in r²SCAN+rVV10 by our DFT code.", "cubic_cell_side_angstrom": 14.286, "positions_angstrom": {"Ge": [[12.75, 7.34, 7.89], [4.22, 0.54, 12.04], [2.82, 7.57, 0.19], [5.92, 7.75, 6.52], [1.81, 0.64, 10.89], [11.77, 13.27, 8.08], [0.3, 11.48, 9.59], [3.88, 6.68, 5.6], [13.45, 5.09, 5.2], [13.98, 8.28, 13.77], [4.08, 2.79, 13.31], [0.68, 10.86, 2.31], [9.61, 11.04, 12.51], [7.47, 0.52, 2.73], [3.72, 12.23, 7.65], [2.93, 10.28, 4.96], [4.53, 4.86, 4.0], [5.5, 11.81, 2.52], [7.59, 2.16, 6.77], [8.31, 2.24, 4.36], [9.45, 12.16, 1.9], [6.43, 9.64, 8.18], [6.75, 5.73, 3.25], [5.5, 7.07, 12.04], [0.99, 5.98, 2.47], [7.32, 9.12, 0.5], [13.53, 0.33, 11.53], [12.97, 12.41, 14.17], [7.88, 14.21, 13.21], [3.12, 4.11, 9.92], [11.09, 2.03, 6.43]], "S": [[11.49, 10.8, 13.97], [12.21, 0.12, 13.5], [10.39, 1.31, 4.4], [7.7, 8.7, 9.78], [4.7, 11.63, 4.74], [9.46, 1.64, 7.98], [7.68, 12.66, 3.5], [5.29, 2.93, 4.88], [7.66, 10.8, 6.74], [0.97, 11.24, 4.47], [6.06, 9.27, 2.43], [0.78, 6.2, 0.1], [13.76, 12.74, 1.95], [4.62, 7.34, 9.99], [7.4, 6.0, 11.9], [9.59, 13.28, 11.83], [2.02, 2.22, 3.16], [12.71, 12.83, 10.34], [10.31, 11.56, 4.93], [6.02, 6.08, 1.11], [13.95, 9.01, 1.81], [4.81, 3.43, 11.17], [0.47, 2.6, 13.74], [3.74, 5.93, 12.92]], "Sb": [[8.43, 12.94, 7.68], [9.9, 9.74, 9.46], [13.22, 3.98, 12.26], [12.97, 2.14, 1.04], [11.3, 7.92, 11.27], [6.56, 4.05, 8.47], [2.35, 13.11, 0.07], [7.44, 8.21, 4.2], [12.08, 10.01, 5.6], [6.09, 0.84, 10.13], [12.64, 4.81, 8.71], [2.39, 6.61, 10.78], [7.33, 12.48, 10.42], [3.85, 1.04, 4.25], [11.07, 4.65, 6.33], [3.03, 4.08, 1.92], [1.89, 6.24, 7.32], [0.04, 7.63, 5.67], [7.98, 5.26, 14.2], [10.38, 8.24, 7.1], [9.94, 9.72, 3.31], [7.97, 2.21, 11.82]], "Se": [[13.46, 8.41, 9.95], [4.99, 11.08, 9.49], [9.17, 0.67, 1.04], [13.21, 4.63, 2.86], [3.09, 8.18, 3.87], [11.4, 3.78, 14.16], [4.11, 3.69, 7.76], [4.25, 12.53, 12.74], [2.86, 10.93, 1.35], [2.67, 9.94, 7.27], [7.44, 5.92, 6.82], [1.73, 13.51, 8.88], [1.01, 3.99, 6.31], [6.49, 2.82, 13.93], [9.2, 7.79, 0.53], [8.7, 4.34, 3.18], [5.59, 9.17, 13.12], [1.15, 2.78, 10.0], [10.78, 5.46, 10.46], [13.02, 0.9, 7.11], [7.81, 11.44, 0.08], [0.56, 11.98, 12.8], [12.07, 2.11, 10.83], [1.89, 8.96, 12.69], [5.16, 0.57, 2.0], [13.5, 11.67, 7.26], [6.42, 0.08, 6.6]]}}, "density": {"method": "The volume that VASP's r²SCAN+rVV10 gave after the learned potential's quench.", "known_error": "It was about 4% under the measured density in 32 chalcogenide glasses and films.", "g_per_cm3": 4.46}, "thermal_conductivity": {"method": "Calculated by the harmonic theory of Allen and Feldman, in r²SCAN+rVV10 without spin, by our plane-wave PAW DFT code. That relaxed the cell's atoms again at its volume, to 0.003 eV/Å, and found its force constants by perturbation theory, at 300 eV and Γ. They were interpolated to 4×4×4 wavevectors, with the long-ranged forces of the Born charges. A mode's diffusivity sums its couplings to the others by the heat flux, and we gave that sum's delta function a Gaussian's standard deviation of 0.43 meV, which is four spacings of the lower half of the modes. The modes have Bose–Einstein statistics, and the structure is frozen at every temperature. Anharmonicity, the long free paths of sound waves, any electrons' heat and a film's interfaces are left out.", "known_error": "It usually reads low, and it failed its check on changes. For about 35 chalcogenide glasses and films at room temperature, it gave a median of about 0.75 of the measured value, and 0.6 to 1.15 for eight in ten. Most bulk selenides read about 0.7, as did Ge₂Sb₂Te₅, the best-measured film, while one laboratory's films and two Te-rich glasses mostly read high. It followed the changes among bulk Ge–Ga–Se glasses, but among like tellurides it did worse than assuming none. Other temperatures are unchecked, and many such glasses soften or crystallise below 600 K.", "at_300_k_w_per_m_k": 0.162, "along_x_y_and_z_at_300_k_w_per_m_k": [0.141, 0.181, 0.165], "by_temperature_w_per_m_k": {"100 K": 0.143, "150 K": 0.154, "200 K": 0.158, "250 K": 0.161, "300 K": 0.162, "400 K": 0.164, "500 K": 0.164, "600 K": 0.165}}, "dielectric_response": {"method": "Perturbation theory in r²SCAN+rVV10 by our DFT code, on one shifted k-point, with the ions' part from the harmonic modes at Γ. One soft mode can dominate that part in a cell.", "known_error": "These weren't checked against measurements, and defect levels in a quenched cell's gap can inflate them. In 99 chalcogenide cells the electronic constant was a median 6% above that of a method in VASP, and the static one 9%. In this cell, the program warned that the k-points may be too few for this response.", "electronic_dielectric_constant": 10.4, "static_dielectric_constant": 24.8, "mean_born_charges_e": {"Ge": 2.14, "S": -2.12, "Sb": 1.64, "Se": -1.91}}, "run_times": ["r²SCAN+rVV10 relaxation, perturbation theory with a field and Allen–Feldman sums in our DFT code (104 atoms): 1,044 s on 16 vCPUs (Intel Xeon)."]}